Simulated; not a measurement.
{"formula": "Ba2Ca2Cu3HgO8", "space_group": "P4/mmm", "property": "Bader charges", "method": {"name": "r²SCAN+U (U = 3 eV on Cu), with Bader's analysis of the density", "program": "our DFT code", "known_error": "In our tests on over 100 crystals, our DFT code's and VASP's mean charges of an element differed by 0.01 e in the median, and by about 0.3 e at most, in perchlorates, where our DFT code's match a calculation with all the electrons."}, "notes": ["Sites are numbered by element in the order of the structure's list, and are given only where an element's atoms differ by 0.05 e or more.", "A Bader charge is not an oxidation state: in a salt it's usually smaller, and in an alloy it also counts how the atoms share the space.", "Our own script averages the atoms' charges, and gives any maximum of the density on a bond between two like atoms of a non-metal or metalloid to those atoms.", "The values leave out spin–orbit coupling.", "The remaining notes are on the crystal's structure and ground state.", "In our tests on ten oxides and oxychlorides of divalent Cu, the gap in r²SCAN with a U missed measured ones by 0.4 eV on average, and was from 1.0 too narrow to 0.4 too wide.", "r²SCAN+U can choose the wrong magnetic order, or give one to a crystal that really has none."], "structure": {"cell": {"a": 3.866, "c": 15.958}, "sites": [["Ba", "2g", 0, 0, 0.3156], ["Ca", "2g", 0, 0, 0.0989], ["Cu", "1c", 0.5, 0.5, 0], ["Cu", "2h", 0.5, 0.5, 0.1931], ["Hg", "1d", 0.5, 0.5, 0.5], ["O", "2f", 0, 0.5, 0], ["O", "2h", 0.5, 0.5, 0.3763], ["O", "4i", 0, 0.5, 0.1961]], "relaxed_in": "r²SCAN+U (U = 3 eV on Cu)", "starting_structure": "a calculated one from the Materials Project"}, "values": {"mean_charges_e": {"Ba": 1.55, "Ca": 1.58, "Cu": 1.04, "Hg": 0.68, "O": -1.26}, "charges_of_unlike_sites_e": {"O1": -1.3, "O2": -1.16, "O3": -1.29}, "mean_basin_volumes_Å3": {"Ba": 24.0, "Ca": 11.1, "Cu": 10.7, "Hg": 31.7, "O": 13.1}}, "ground_state": {"method": "r²SCAN+U", "program": "our DFT code", "energy_above_hull_meV_per_atom": 5, "magnetic_order": "antiferromagnetic"}, "run_times": {"this_property": ["Our DFT code, r²SCAN+U single point with Bader charges (32 atoms, 100 k-points, spin-polarised): 45 s on 16 vCPUs (AMD EPYC)."]}}